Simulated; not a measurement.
{"formula": "CsLi2TeCl", "space_group": "I4mm", "property": "Bader charges", "method": {"name": "r²SCAN+rVV10, with Bader's analysis of the density", "program": "our DFT code", "known_error": "In our tests on over 100 crystals, our DFT code's and VASP's mean charges of an element differed by 0.01 e in the median, and by about 0.3 e at most, in perchlorates, where our DFT code's match a calculation with all the electrons."}, "notes": ["A Bader charge is not an oxidation state: in a salt it's usually smaller, and in an alloy it also counts how the atoms share the space.", "Our own script averages the atoms' charges, and gives any maximum of the density on a bond between two like atoms of a non-metal or metalloid to those atoms.", "The values leave out spin–orbit coupling.", "The remaining notes are on the crystal's structure and ground state.", "The gap in r²SCAN+rVV10 is typically 20 to 30% too narrow, by our tests.", "With spin–orbit coupling a gap in r²SCAN+rVV10 is usually too narrow, so it needn't be nearer the real one than the gap without."], "structure": {"cell": {"a": 4.517, "c": 13.958}, "sites": [["Cs", "2a", 0, 0, 0], ["Li", "4b", 0, 0.5, 0.2549], ["Te", "2a", 0, 0, 0.6533], ["Cl", "2a", 0, 0, 0.3465]], "relaxed_in": "r²SCAN+rVV10", "starting_structure": "a calculated one from the Alexandria database"}, "values": {"mean_charges_e": {"Cs": 0.79, "Li": 0.88, "Te": -1.61, "Cl": -0.95}, "mean_basin_volumes_Å3": {"Cs": 39.7, "Li": 3.9, "Te": 56.1, "Cl": 38.6}}, "ground_state": {"method": "r²SCAN+rVV10", "program": "our DFT code", "energy_above_hull_meV_per_atom": 50, "magnetic_order": "none"}, "run_times": {"this_property": ["Our DFT code, r²SCAN+rVV10 single point with Bader charges (5 atoms, 256 k-points): 17 s on 4 vCPUs (Intel Xeon)."]}}